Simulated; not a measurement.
{"formula": "CuZnGaF6", "space_group": "P-31c", "property": "electric field gradients and quadrupole couplings", "method": {"name": "r²SCAN", "program": "dft", "known_error": "In our tests on 74 crystals, 83 quadrupole couplings of various elements lay typically 10% from the measured ones, and within 25% four times in five, though small ones can be far off."}, "notes": ["The gradients are for atoms at rest. Vzz is the tensor's principal value of largest size. A coupling is the size of eQVzz/h, for the isotope's tabulated quadrupole moment Q (Stone, IAEA, INDC(NDS)-0833, 2021).", "The remaining notes are on the crystal's structure and ground state.", "r²SCAN puts Cu's and Ag's filled d levels too high, so such a compound's gap is typically 1 to 2 eV too narrow, and can close."], "caution": "Some of these results are doubtful; see the notes after them.", "values": {"sites": {"Cu": {"Vzz_1e21_V_per_m2": 0.37, "asymmetry": 0.0, "Vzz_axis": "along c", "isotope": "63Cu", "quadrupole_coupling_size_MHz": 1.94, "highest_NQR_line_MHz": 0.972}, "Zn": {"Vzz_1e21_V_per_m2": 2.32, "asymmetry": 0.0, "isotope": "67Zn", "quadrupole_coupling_size_MHz": 6.85, "highest_NQR_line_MHz": 2.05}, "Ga": {"Vzz_1e21_V_per_m2": 1.62, "asymmetry": 0.0, "isotope": "69Ga", "quadrupole_coupling_size_MHz": 6.7, "highest_NQR_line_MHz": 3.35}, "F": {"Vzz_1e21_V_per_m2": -8.72, "asymmetry": 0.64}}}, "structure": {"cell": {"a": 5.198, "c": 9.182}, "sites": [["Cu", "2b", 0, 0, 0], ["Zn", "2c", "1/3", "2/3", 0.25], ["Ga", "2d", "2/3", "1/3", 0.25], ["F", "12i", 0.0193, 0.3691, 0.6363]], "relaxed_in": "r²SCAN", "starting_structure": "a calculated one from the Alexandria database"}, "ground_state": {"method": "r²SCAN", "program": "dft", "energy_above_hull_meV_per_atom": 118, "magnetic_order": "none"}, "notes_on_the_results": {"notes": ["By Löwdin's projections, Cu's d orbitals hold 9.95 electrons, and dxy + dx²−y² − (dxz + dyz)/2 − dz² is 0.00, with z along the axis of Vzz. These counts move charge from anions to cations, so they compare only between sites with like neighbours, and to about 0.03 electron. A positive imbalance makes Vzz more positive, but uneven p orbitals, which aren't counted, often outweigh it.", "At Zn, Ga and F, a coarser mesh of k-points may change the gradient by up to a quarter, or by 0.04 × 10²¹ V/m² where it is small."]}, "run_times": {"this_property": ["r²SCAN single point with electric field gradients, 2 runs (18 atoms): 11 s (600 k-points) and 16 s (1,008 k-points) on 16 vCPUs (AMD EPYC).", "r²SCAN single point (18 atoms, 600 k-points): 16 s on 16 vCPUs (AMD EPYC).", "Together these used 11 vCPU-minutes."]}}